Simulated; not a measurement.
{"formula": "WPt6In", "space_group": "P4/mmm", "property": "electric field gradients and quadrupole couplings", "method": {"name": "r²SCAN", "program": "dft", "known_error": "These runs use the DFT code's usual PAW data, as the ground state did."}, "notes": ["The gradients are for atoms at rest. Vzz is the tensor's principal value of largest size. A coupling is the size of eQVzz/h, for the isotope's tabulated quadrupole moment Q (Stone, IAEA, INDC(NDS)-0833, 2021). A site's number counts its element's sites in the structure's order.", "Spin–orbit coupling is left out, which can move the gradients at and beside W, Pt and In. In our tests it moved some heavy elements' by next to nothing, and Bi's in Bi₂Se₃ by over half.", "The gradients are those of the magnetic state, whose order, uneven filling of the orbitals or slight distortion can give a site a gradient or an asymmetry that the structure's symmetry forbids. Where it makes a site's atoms differ, the largest is given. An NQR line leaves out the hyperfine field of that order, which would split it.", "The remaining notes are on the crystal's structure and ground state.", "The magnetic orders were compared without spin–orbit coupling, which is strong on W, and can change which is lowest."], "caution": "Some of these results are doubtful; see the notes after them.", "structure": {"cell": {"a": 3.969, "c": 8.008}, "sites": [["W", "1a", 0, 0, 0], ["Pt", "1c", 0.5, 0.5, 0], ["Pt", "1d", 0.5, 0.5, 0.5], ["Pt", "4i", 0, 0.5, 0.2365], ["In", "1b", 0, 0, 0.5]], "relaxed_in": "r²SCAN", "starting_structure": "a calculated one from the Alexandria database"}, "values": {"sites": {"W": {"Vzz_1e21_V_per_m2": -1.24, "asymmetry": 0.0}, "Pt1": {"Vzz_1e21_V_per_m2": -6.94, "asymmetry": 0.0, "Vzz_axis": "along c"}, "Pt2": {"Vzz_1e21_V_per_m2": -12.0, "asymmetry": 0.0, "Vzz_axis": "along c"}, "Pt3": {"Vzz_1e21_V_per_m2": -12.3, "asymmetry": 0.03, "Vzz_axis": "at right angles to c"}, "In": {"Vzz_1e21_V_per_m2": 2.48, "asymmetry": 0.0, "isotope": "115In", "quadrupole_coupling_size_MHz": 46.2, "highest_NQR_line_MHz": 7.7}}}, "ground_state": {"method": "r²SCAN", "program": "dft", "energy_above_hull_meV_per_atom": 31, "magnetic_order": "ferromagnetic", "kind_of_order_is_decided_in_this_method": false}, "notes_on_the_results": {"notes": ["By Löwdin's projections in the DFT code, Pt1's d orbitals hold 8.91 electrons, and dxy + dx²−y² − (dxz + dyz)/2 − dz² is −0.11, with z along the axis of Vzz; Pt2's d orbitals hold 9.09 electrons, and dxy + dx²−y² − (dxz + dyz)/2 − dz² is +0.02, with z along the axis of Vzz; Pt3's d orbitals hold 8.97 electrons, and dxy + dx²−y² − (dxz + dyz)/2 − dz² is −0.05, with z along the axis of Vzz. These counts move charge from anions to cations, so they compare only between sites with like neighbours, and to about 0.03 electron. A positive imbalance makes Vzz more positive, but uneven p orbitals, which aren't counted, often outweigh it.", "The gradient at Pt1, Pt2 and Pt3 is what is left of large parts that cancel.", "At W and In, a coarser mesh of k-points may change the gradient by up to a quarter, or by 0.04 × 10²¹ V/m² where it is small.", "We haven't compared a gradient at W, Pt1, Pt2 and Pt3 with measurement, so the known error doesn't cover it.", "The remaining notes are on the crystal's structure and ground state.", "The magnetic order is undecided, since the lowest states are too close to rank with confidence. DFT often gives a metal weak moments that the real one lacks, so this one's may not be real.", "Spin–orbit coupling takes the ground state's largest spin moment from 0.54 to 0.32 μB."]}, "run_times": {"this_property": ["r²SCAN single point with electric field gradients (8 atoms, 3,150 k-points, spin-polarised): 30 s on 16 vCPUs (Intel Xeon).", "r²SCAN single point with electric field gradients on a coarser k-mesh as a check (8 atoms, 1,440 k-points, spin-polarised): 2.1 min on 4 vCPUs (Intel Xeon).", "r²SCAN single point (8 atoms, 784 k-points, spin-polarised): 99 s on 4 vCPUs (AMD EPYC).", "Together these used 23 vCPU-minutes."]}}